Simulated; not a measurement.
{"formula": "Sc4MgCu", "space_group": "P4/mmm", "property": "orbital make-up of the electronic states", "method": {"name": "r²SCAN, with Löwdin's projections of the states", "program": "our DFT code", "known_error": "In our tests on 61 crystals, our DFT code and VASP agreed within 0.05 eV on a centre and 1 point on a share nine times in ten, but another choice of orbitals often changes a share by 10 to 60% of itself, and typically moves a centre by 0.1 eV, or by 0.3 for an early metal's d and 0.7 for a metal's p."}, "notes": ["Our DFT code projects the states on free atoms' orbitals, made orthogonal by Löwdin's method, and our own script averages over energy, so counts and shares are approximate.", "A shell's centre is the mean energy of the middle 80% of its filled states, over all its element's atoms, and its marks are the means around their 10% and 90% points. Its count includes its share of the bonds, so a formally empty shell has one too.", "Energies are from the Fermi level, and states are counted down to −12 eV, or −17 for Sc 3d. A shell may have gaps between its marks, so its centre is a mean and needn't be a level. Weight in a distant band can pull a mark far out, and the centre too.", "Densities of states are of both spins, and are converged to about 5%, except beside narrow peaks and in dips. Those at the Fermi level are averaged over about 0.1 eV, so beside a steep edge they take in its tail.", "The rest of the states lies in shells that aren't named, such as most elements' outer s, or in no orbital, as between the atoms. Most metals' empty p shells aren't projected on, so their neighbours' counts and shares take in part of that weight.", "The d shell of Sc is wide enough to take in part of the neighbours' states, so its weight in the filled states and at the Fermi level can be too high.", "The remaining notes are on the crystal's structure and ground state.", "r²SCAN can give a metal moments that are too large, or that the real one lacks, and can choose the wrong order."], "caution": "The crystal's structure or ground state is in some doubt; see the notes after the results.", "structure": {"cell": {"a": 3.281, "c": 12.186}, "sites": [["Sc", "2g", 0, 0, 0.3685], ["Sc", "2h", 0.5, 0.5, 0.1824], ["Mg", "1a", 0, 0, 0], ["Cu", "1d", 0.5, 0.5, 0.5]], "relaxed_in": "r²SCAN", "starting_structure": "a calculated one from the Alexandria database"}, "values": {"filled_shells": {"Sc 3d": {"electrons_per_atom": 1.9, "centre_eV": -1.05, "lower_mark_eV": -3.0, "upper_mark_eV": -0.2}, "Cu 3d": {"electrons_per_atom": 9.7, "centre_eV": -3.32, "lower_mark_eV": -3.7, "upper_mark_eV": -2.8}}, "states_at_the_fermi_level_per_eV_per_atom": 0.73, "mean_states_per_eV_per_atom_in_ranges_from_the_fermi_level": {"−1.5 to 0 eV": 0.89, "−0.3 to 0 eV": 0.86, "0 to 0.3 eV": 0.7, "0 to 1.5 eV": 1.06}, "shares_at_the_fermi_level_percent": {"Sc 3d": 73, "Cu 3d": 2, "the rest": 24}, "states_at_the_fermi_level_per_eV_per_atom_of_its_element": {"Sc 3d": 0.8, "Cu 3d": 0.1}}, "ground_state": {"method": "r²SCAN", "program": "our DFT code", "energy_above_hull_meV_per_atom": 37, "magnetic_order": "ferromagnetic", "kind_of_order_is_decided_in_this_method": false}, "notes_on_the_results": {"notes": ["Within 1.5 eV of the Fermi level the density of states, per eV and atom and averaged over about 0.1 eV, is highest (1.47) at −0.50 eV. It stays above half of that from −0.93 to −0.03 eV. Within 1.5 eV of the Fermi level it is lowest (0.51) at the lower end of that range.", "The remaining notes are on the crystal's structure and ground state.", "The magnetic order is undecided, since the lowest states are too close to rank with confidence."]}, "run_times": {"this_property": ["Our DFT code, r²SCAN single point with density of states (6 atoms, 363 k-points, 2,400-point k-mesh for the density of states, spin-polarised): 32 s on 16 vCPUs (Intel Xeon)."]}}